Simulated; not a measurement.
{"formula": "VS4", "space_group": "C2/c", "property": "phonon spectrum", "method": {"name": "harmonic phonons by finite displacements in r²SCAN+rVV10", "program": "The DFT code for the forces and phonopy 4.13 for the interpolation, with our own scripts for the force constants and sums", "known_error": "In our tests of r²SCAN on magnetic insulators, mostly with a U, the highest optical frequency at Γ, without any longitudinal shift, was typically 1% from the measured one and at worst 35% (17 crystals), and the entropy, which lacks the spins' part, up to 22% too low (4)."}, "notes": ["The force constants are from frozen waves at 6 distinct wavevectors, on a superlattice that is at least 13 Å across.", "The LO–TO splitting is from Born charges and ε∞ found by perturbation theory with PBEsol+U, on the crystal as relaxed in PBEsol+U, so the longitudinal modes and the highest frequency are less sure than the rest.", "The sums over the modes are given whether or not the crystal survives to each temperature, and leave out anharmonicity, thermal expansion and the spins' part.", "An instability between the calculated wavevectors could be missed, as could a weak one to a uniform strain.", "The Debye temperature is that of a Debye spectrum with the same mean frequency, and can lie far from the usual one, which rests on the sound waves.", "The dispersion's lines are in the reciprocal axes of the conventional cell, and run from Γ up to the wave that doubles the primitive cell. A point with * is interpolated, which is least sure for the lowest branches, and can make a real mode imaginary. At ζ = 0 the longitudinal modes have their shift for that direction.", "Wavevectors q are in the reciprocal axes of the conventional cell.", "The remaining notes are on the crystal's structure and ground state.", "Without a U, the gap in r²SCAN+rVV10 of a compound with moments on an open d shell can be several times too narrow.", "r²SCAN+rVV10 can choose the wrong magnetic order, or give one to a crystal that really has none."], "structure": {"cell": {"a": 12.807, "b": 10.345, "c": 6.792, "beta": 110.87}, "sites": [["V", "8f", 0.1259, 0.2486, 0.3759], ["S", "8f", 0.0168, 0.3464, 0.0278], ["S", "8f", 0.0318, 0.1509, 0.0422], ["S", "8f", 0.2225, 0.2021, 0.7443], ["S", "8f", 0.247, 0.0687, 0.5467]], "relaxed_in": "r²SCAN+rVV10", "starting_structure": "a measured one from the Crystallography Open Database"}, "values": {"has_imaginary_modes": false, "highest_frequency_cm-1": 573, "optical_frequencies_at_gamma_cm-1": [50, 83, 86, 88, 90, 94, 114, 142, 144, 148, 155, 164, 164, 168, 176, 187, 200, 212, 213, 214, 220, 224, 226, 226, 231, 232, 242, 242, 247, 250, 259, 262, 272, 274, 281, 291, 291, 330, 346, 352, 354, 357, 367, 367, 369, 384, 399, 400, 408, 548, 554, 555, 563, 564, 564, 569, 570], "frequencies_at_zone_boundary_cm-1": {"q = (1, 0, 0)": [21, 40, 50, 64, 68, 68, 81, 91, 94, 118, 141, 147, 155, 163, 165, 166, 166, 180, 183, 202, 210, 214, 215, 216, 222, 223, 223, 228, 235, 240, 242, 247, 249, 260, 260, 272, 273, 283, 291, 292, 329, 347, 352, 357, 360, 365, 366, 369, 384, 399, 399, 408, 550, 553, 558, 560, 562, 566, 566, 573], "q = (1/2, 1/2, 1/2)": [26, 42, 52, 63, 76, 77, 92, 94, 96, 113, 141, 144, 154, 155, 162, 166, 170, 178, 181, 198, 211, 212, 215, 215, 221, 222, 225, 234, 237, 239, 243, 246, 248, 261, 261, 272, 273, 279, 289, 292, 329, 346, 353, 354, 356, 366, 367, 369, 383, 398, 399, 407, 555, 555, 556, 557, 562, 566, 569, 570], "q = (1/2, 1/2, 0)": [38, 40, 47, 49, 71, 73, 88, 91, 117, 118, 134, 135, 141, 141, 167, 168, 180, 182, 191, 192, 213, 214, 218, 220, 221, 224, 226, 226, 235, 235, 247, 247, 249, 250, 273, 274, 278, 279, 286, 287, 339, 340, 349, 350, 365, 366, 369, 369, 390, 391, 405, 405, 552, 552, 558, 559, 563, 564, 570, 570], "q = (0, 0, 1/2)": [45, 45, 53, 53, 69, 69, 87, 87, 117, 117, 135, 135, 144, 144, 165, 165, 179, 179, 191, 191, 212, 212, 218, 218, 225, 225, 228, 228, 237, 237, 245, 245, 251, 251, 272, 272, 280, 280, 284, 284, 338, 338, 350, 350, 366, 366, 368, 368, 390, 390, 405, 405, 553, 553, 558, 558, 564, 564, 569, 569], "q = (1, 0, 1/2)": [51, 51, 58, 58, 69, 69, 94, 94, 120, 120, 133, 133, 144, 144, 167, 167, 177, 177, 192, 192, 211, 211, 217, 217, 222, 222, 226, 226, 237, 237, 245, 245, 251, 251, 271, 271, 278, 278, 285, 285, 339, 339, 350, 350, 366, 366, 367, 367, 390, 390, 404, 404, 553, 553, 558, 558, 564, 564, 570, 570]}, "dispersion_cm-1": {"(ζ, 0, 0)": {"ζ = 0": [0, 0, 0, 50, 83, 86, 88, 90, 94, 114, 142, 144, 148, 155, 164, 164, 167, 176, 187, 200, 213, 213, 214, 220, 224, 226, 226, 231, 232, 242, 242, 247, 250, 259, 262, 272, 274, 281, 291, 291, 330, 346, 352, 354, 357, 367, 368, 378, 384, 399, 400, 407, 548, 554, 555, 563, 564, 564, 569, 570], "ζ = 1/2*": [24, 32, 46, 66, 68, 68, 87, 90, 110, 124, 134, 135, 141, 141, 167, 168, 178, 184, 188, 195, 213, 214, 220, 220, 221, 223, 225, 226, 234, 237, 247, 248, 249, 250, 272, 274, 278, 279, 286, 287, 338, 341, 349, 350, 365, 366, 367, 373, 391, 391, 405, 406, 549, 554, 556, 561, 563, 565, 568, 571], "ζ = 1": [21, 40, 50, 64, 68, 68, 81, 91, 94, 118, 141, 147, 155, 163, 165, 166, 166, 180, 183, 202, 210, 214, 215, 216, 222, 223, 223, 228, 235, 240, 242, 247, 249, 260, 260, 272, 273, 283, 291, 292, 329, 347, 352, 357, 360, 365, 366, 369, 384, 399, 399, 408, 550, 553, 558, 560, 562, 566, 566, 573]}, "(0, ζ, 0)": {"ζ = 0": [0, 0, 0, 50, 83, 86, 88, 90, 94, 114, 142, 144, 148, 155, 164, 164, 167, 176, 187, 200, 212, 213, 214, 220, 224, 226, 226, 231, 232, 242, 242, 247, 250, 259, 262, 272, 274, 281, 291, 291, 330, 346, 352, 354, 357, 367, 367, 369, 384, 399, 400, 408, 548, 554, 555, 563, 564, 565, 569, 570], "ζ = 1/2*": [17, 28, 47, 50, 77, 77, 85, 91, 103, 108, 141, 146, 155, 158, 164, 165, 166, 180, 183, 201, 211, 214, 214, 219, 223, 224, 225, 229, 233, 241, 242, 247, 249, 259, 261, 272, 274, 282, 291, 291, 329, 346, 352, 355, 358, 366, 367, 369, 384, 399, 399, 408, 551, 553, 557, 560, 563, 564, 568, 571], "ζ = 1": [21, 40, 50, 64, 68, 68, 81, 91, 94, 118, 141, 147, 155, 163, 165, 166, 166, 180, 183, 202, 210, 214, 215, 216, 222, 223, 223, 228, 235, 240, 242, 247, 249, 260, 260, 272, 273, 283, 291, 292, 329, 347, 352, 357, 360, 365, 366, 369, 384, 399, 399, 408, 550, 553, 558, 560, 562, 566, 566, 573]}, "(0, 0, ζ)": {"ζ = 0": [0, 0, 0, 50, 83, 86, 88, 90, 94, 114, 142, 144, 148, 155, 164, 164, 168, 176, 187, 200, 213, 213, 214, 220, 224, 226, 226, 231, 232, 242, 242, 247, 250, 259, 262, 272, 274, 281, 291, 291, 330, 346, 352, 354, 357, 367, 369, 372, 384, 399, 400, 407, 548, 554, 555, 563, 564, 565, 569, 570], "ζ = 1/4*": [21, 33, 48, 54, 66, 67, 84, 103, 115, 121, 122, 137, 144, 159, 163, 164, 174, 178, 185, 198, 212, 215, 218, 219, 221, 223, 227, 233, 235, 240, 243, 246, 249, 257, 266, 272, 278, 279, 288, 289, 332, 345, 349, 351, 362, 366, 368, 371, 386, 395, 403, 407, 550, 554, 556, 561, 564, 565, 569, 570], "ζ = 1/2": [45, 45, 53, 53, 69, 69, 87, 87, 117, 117, 135, 135, 144, 144, 165, 165, 179, 179, 191, 191, 212, 212, 218, 218, 225, 225, 228, 228, 237, 237, 245, 245, 251, 251, 272, 272, 280, 280, 284, 284, 338, 338, 350, 350, 366, 366, 368, 368, 390, 390, 405, 405, 553, 553, 558, 558, 564, 564, 569, 569]}}, "density_of_states": {"bin_width_cm-1": 40, "percent_of_modes": [2, 8, 6, 7, 10, 16, 13, 4, 7, 10, 3, 0, 0, 6, 7]}, "mean_frequency_cm-1": 270, "mean_frequency_by_element_cm-1": {"V": 286, "S": 266}, "debye_temperature_of_the_mean_frequency_K": 518, "widest_gap_cm-1": 140, "branch_groups": [{"branches": 20, "range_cm-1": [0, 202], "kinetic_energy_percent": {"S": 81, "V": 19}}, {"branches": 20, "range_cm-1": [208, 292], "kinetic_energy_percent": {"S": 97}}, {"branches": 12, "range_cm-1": [329, 408], "kinetic_energy_percent": {"V": 63, "S": 37}}, {"branches": 8, "range_cm-1": [548, 573], "kinetic_energy_percent": {"S": 99}}], "zero_point_energy_meV_per_atom": 50.2, "vibrational_free_energy_meV_per_atom": {"50 K": 50, "100 K": 47, "200 K": 34, "298 K": 12, "600 K": -94, "1000 K": -292}, "vibrational_entropy_J_per_K_mol_atoms": {"50 K": 2.5, "100 K": 7.4, "200 K": 17.3, "298 K": 25.2, "600 K": 41.1, "1000 K": 53.5}, "isochoric_heat_capacity_J_per_K_mol_atoms": {"50 K": 4.2, "100 K": 10.5, "200 K": 18.1, "298 K": 21.2, "600 K": 23.9, "1000 K": 24.5}, "isochoric_specific_heat_at_298_K_J_per_g_K": 0.591, "mean_on_site_force_constant_N_per_m": {"V": 291, "S": 179}, "rms_displacement_along_one_axis_at_298_K_Å": {"V": 0.112, "S": 0.131}, "rms_displacement_along_one_axis_at_0_K_Å": {"V": 0.044, "S": 0.056}, "rms_displacement_by_axis_at_298_K_Å": {"V": {"a": 0.105, "b": 0.119, "c": 0.113}, "S": {"a": 0.123, "b": 0.14, "c": 0.133}}}, "ground_state": {"method": "r²SCAN+rVV10", "program": "dft", "energy_above_hull_meV_per_atom": 0, "magnetic_order": "antiferromagnetic"}, "notes_on_the_results": {"notes": ["The optical frequencies at Γ are without the shift of the longitudinal modes, which takes none above the highest.", "The zone's boundary is listed only where a wave doubles the cell. The softest mode there has 71% of its kinetic energy on S and 29% on V.", "The forces are those of its calculated antiferromagnetic order at 0 K."]}, "run_times": {"this_property": ["r²SCAN+rVV10 single point, 139 runs (spin-polarised): from 26 s (40 atoms, 32 k-points) to 1.7 min (80 atoms, 16 k-points) on 16 vCPUs (AMD EPYC), summing to 2.4 h.", "PBEsol+U single point, 2 runs (40 atoms, 16 k-points, spin-polarised): 12 to 14 s each on 16 vCPUs (AMD EPYC).", "PBEsol+U search for the lowest filling of the orbitals (40 atoms, 4 k-points, spin-polarised, light settings): 17 s on 4 vCPUs (AMD EPYC).", "PBEsol+U relaxation, 2 runs (40 atoms, spin-polarised): 29 s (54 k-points, 2 steps) and 35 s (16 k-points, 10 steps) on 16 vCPUs (AMD EPYC).", "PBEsol+U single point with band energies, 2 runs (40 atoms, 54 k-points, spin-polarised): 36 s (bands at 30 k-points) and 56 s (bands at 55 k-points) on 16 vCPUs (AMD EPYC).", "PBEsol+U DFPT permittivity and Born charges with their ground state (40 atoms, 24 k-points, 144-point k-mesh for the field's response in a reduced basis, spin-polarised): 25 min on 32 vCPUs (Intel Xeon).", "phonopy, phonon spectrum and thermal properties from given force constants (20 atoms): 5 s on 4 vCPUs (AMD EPYC).", "phonopy, phonon density of states from given force constants (20 atoms): 3 s on 4 vCPUs (AMD EPYC).", "phonopy, phonon dispersion from given force constants (20 atoms): 2 s on 4 vCPUs (AMD EPYC).", "Together these used 53 vCPU-hours."]}}